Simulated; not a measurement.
{"material": "amorphous La₅₃Hf₄₇ oxide", "family": "amorphous high-κ oxides", "design": {"base": "Hf", "second": "La", "second_percent": 53, "third": null, "third_percent": 0, "fourth": null, "fourth_percent": 0, "nitrogen": 0}, "nominal_atomic_percent": {"Hf": 17.18, "La": 19.38, "O": 63.44}, "method": "One cell of this glass, which learned potentials quenched from the melt and DFT then relaxed. One cell's values scatter about the glass's. Springs kept the hot anions from pairing. So fast a quench leaves more disorder than a real glass has, and the composition may really crystallise or unmix. VASP then calculated the cells in r²SCAN+rVV10 at one k-point, without spin. A cell counts as relaxed if no force is over 0.15 eV/Å. A learned potential proposes how the ions follow a strain or a field, and directions in which it slides are pinned. That can leave one cell's modulus a fifth too high. The moduli are Voigt's averages, an upper bound. Neighbours are counted within 1.32 times the cation's usual distance to its three nearest anions, and their means are over the cations. The mean bond length averages each kind of bond's median. The formation energy is from the elements' crystals and molecules, whose runs had their own cutoff and k-meshes, with no correction. The electrons' responses are plain r²SCAN's. The spectrum is of independent electrons on a finer mesh, with the empty bands raised by HSE06's shift. Tauc's line is fitted where α is 30,000 to 200,000 per cm, and no gap is given where it ends well below the cells' lowest transitions. The index is at 633 nm, from ε∞ in a finite field, with that spectrum's dispersion.", "check_against_measurements": {"summary": "Against measurements on dense films and bulk glasses of oxides and oxynitrides, this method's mean error, and its root-mean-square error in a change, were: density 1% low and 5% (45 cases); Young's modulus 18% low and 21% (29 cases); index 1% high and 3% (34 cases); dielectric constant κ 3% low and 37% (76 cases); Tauc gap 13% low and 23% (31 cases, and 1 with no value). Over amorphous materials of all sorts, they were 1% high and 2% for 50 bond lengths, and 1% high and 13% for 53 coordination numbers. No formation energy or thermal conductivity was compared.", "properties": {"density": {"bar": "met", "least_change_taken_as_resolved": "12%"}, "Young's modulus": {"bar": "missed, with an error in a change of 21% (23% among films), against a bar of 11% and 64% for predicting no change", "least_change_taken_as_resolved": "26%"}, "refractive index": {"bar": "missed, with an error in a change of 4.1% among films, against a bar of 3.5% and 19% for predicting no change", "least_change_taken_as_resolved": "7%"}, "dielectric constant κ": {"bar": "missed, with an error in a change of 37% (45% among films), against a bar of 15% and 90% for predicting no change", "least_change_taken_as_resolved": "57%"}, "Tauc gap": {"bar": "missed, with an error in a change of 23%, against a bar of 9% and 39% for predicting no change", "least_change_taken_as_resolved": "26%"}, "mean bond length": {"bar": "missed, with an error in a change of 2.7% among films, against a bar of 2% and 22% for predicting no change", "least_change_taken_as_resolved": "4%"}, "mean coordination number": {"bar": "missed, with an error in a change of 13% (15% among films), against a bar of 10% and 69% for predicting no change", "least_change_taken_as_resolved": "17%"}}}, "known_limit": "In the comparison with measurements, five of nine films with much La or Zr had a calculated κ of 1.6 to 1.8 times the measured one, though two of LaLuO₃ had a third too little. So a rise in κ that comes from adding either may not be real.", "atoms_in_the_cell": {"Hf": 18, "La": 20, "O": 66}, "density_g_per_cm3": 7.21, "youngs_modulus_gpa": 78.359, "mean_coordination": 6.342, "mean_bond_length_angstrom": 2.304, "formation_energy_ev_per_atom": -3.728, "static_dielectric_constant": 18.419, "refractive_index": 2.012, "tauc_gap_ev": 5.433, "bulk_modulus_gpa": 89.67, "shear_modulus_gpa": 28.928, "electronic_dielectric_constant": 3.931, "hse06_gap_between_levels_at_gamma_ev": 4.985, "failures": [], "structure_from_the_learned_potential": {"cubic_cell_side_angstrom": 11.778, "positions_angstrom": {"Hf": [[6.604, 1.105, 11.066], [2.504, 7.957, 1.371], [8.263, 8.732, 4.081], [2.724, 11.068, 2.689], [6.126, 11.325, 4.411], [5.068, 1.694, 2.049], [11.209, 5.901, 8.36], [9.055, 6.474, 1.938], [0.903, 0.009, 9.119], [2.019, 3.5, 6.901], [1.518, 7.172, 6.251], [5.696, 7.341, 9.359], [8.043, 6.227, 6.96], [9.352, 11.495, 9.82], [9.498, 11.718, 3.897], [11.129, 1.382, 6.833], [5.454, 4.449, 7.743], [1.15, 1.791, 4.227]], "La": [[10.432, 8.997, 6.983], [3.955, 10.186, 11.08], [3.522, 2.026, 9.887], [11.612, 8.301, 11.083], [8.687, 5.978, 10.485], [1.752, 3.314, 1.162], [8.201, 2.66, 8.653], [6.665, 10.29, 7.732], [11.719, 0.084, 0.685], [3.017, 4.968, 3.819], [7.611, 9.44, 0.633], [2.632, 10.511, 6.465], [5.442, 6.346, 1.235], [11.002, 5.055, 4.56], [2.585, 6.044, 9.844], [11.728, 3.121, 10.033], [0.03, 8.892, 3.58], [9.028, 2.946, 1.297], [7.661, 2.749, 5.127], [5.142, 7.422, 5.549]], "O": [[2.791, 11.246, 8.944], [11.384, 6.081, 10.398], [2.471, 9.152, 3.132], [0.473, 8.099, 1.437], [3.707, 3.423, 8.009], [4.846, 6.258, 3.565], [5.961, 1.589, 3.87], [6.221, 5.399, 6.158], [9.015, 10.091, 8.454], [10.852, 10.982, 2.586], [1.316, 1.177, 10.736], [2.08, 11.67, 4.519], [8.519, 7.751, 5.808], [9.543, 7.539, 0.368], [7.833, 5.214, 0.825], [0.929, 4.56, 8.31], [7.457, 7.649, 2.454], [11.202, 0.755, 4.894], [11.489, 10.601, 10.187], [1.632, 1.127, 2.294], [1.143, 6.633, 4.288], [9.899, 7.457, 3.491], [9.269, 1.953, 6.728], [2.204, 8.081, 11.121], [2.541, 5.325, 6.159], [6.217, 10.925, 11.42], [6.77, 2.036, 1.117], [3.914, 3.267, 2.182], [9.806, 9.871, 4.879], [2.067, 10.581, 0.851], [5.024, 11.108, 6.058], [8.616, 1.683, 10.943], [5.06, 9.214, 9.238], [2.234, 3.843, 10.736], [9.919, 4.284, 9.033], [2.682, 2.633, 5.185], [0.907, 3.611, 3.299], [7.096, 7.651, 10.801], [8.936, 4.793, 5.894], [7.442, 0.257, 9.204], [9.414, 6.963, 8.359], [6.651, 7.822, 7.588], [7.927, 10.535, 2.986], [7.801, 0.133, 5.284], [10.592, 1.154, 8.988], [4.467, 1.094, 0.095], [2.819, 6.015, 1.54], [4.469, 8.519, 0.976], [9.064, 1.801, 3.277], [11.27, 2.532, 0.531], [3.213, 8.294, 6.344], [9.937, 4.783, 2.519], [0.938, 7.364, 8.331], [6.522, 2.857, 7.098], [4.68, 6.271, 10.81], [4.413, 6.185, 8.195], [4.664, 11.482, 2.708], [6.432, 9.257, 4.79], [0.179, 3.014, 5.892], [0.151, 11.261, 7.294], [11.275, 6.506, 6.405], [7.047, 5.284, 8.76], [0.728, 9.012, 5.837], [5.855, 2.494, 9.849], [1.195, 1.859, 8.046], [9.318, 10.742, 11.632]]}}, "structure_relaxed_by_dft": {"cubic_cell_side_angstrom": 11.752, "positions_angstrom": {"Hf": [[6.56, 1.122, 11.0], [2.498, 7.986, 1.356], [8.249, 8.704, 4.109], [2.726, 11.046, 2.699], [6.124, 11.318, 4.375], [5.066, 1.689, 2.022], [11.178, 5.876, 8.345], [8.958, 6.441, 1.983], [0.884, 0.009, 9.095], [2.024, 3.497, 6.866], [1.526, 7.161, 6.242], [5.666, 7.351, 9.333], [8.037, 6.191, 6.984], [9.304, 11.48, 9.805], [9.473, 11.686, 3.905], [11.116, 1.376, 6.804], [5.462, 4.404, 7.764], [1.143, 1.794, 4.204]], "La": [[10.436, 8.97, 7.002], [3.943, 10.17, 11.039], [3.488, 1.991, 9.802], [11.574, 8.272, 11.053], [8.654, 5.992, 10.481], [1.786, 3.255, 1.132], [8.198, 2.665, 8.604], [6.666, 10.262, 7.637], [11.682, 0.06, 0.675], [2.974, 4.982, 3.787], [7.571, 9.426, 0.651], [2.657, 10.487, 6.46], [5.401, 6.315, 1.227], [10.972, 5.04, 4.567], [2.562, 6.027, 9.821], [11.694, 3.119, 10.016], [0.033, 8.874, 3.579], [8.99, 2.922, 1.294], [7.661, 2.773, 5.092], [5.152, 7.374, 5.551]], "O": [[2.799, 11.276, 8.917], [11.429, 6.03, 10.387], [2.48, 9.13, 3.148], [0.471, 8.099, 1.433], [3.702, 3.394, 7.964], [4.846, 6.218, 3.566], [5.973, 1.595, 3.827], [6.245, 5.36, 6.173], [8.997, 10.099, 8.404], [10.815, 10.936, 2.581], [1.305, 1.164, 10.722], [2.076, 11.663, 4.522], [8.515, 7.679, 5.792], [9.517, 7.483, 0.407], [7.8, 5.184, 0.796], [0.928, 4.545, 8.267], [7.397, 7.617, 2.488], [11.168, 0.762, 4.863], [11.45, 10.559, 10.151], [1.649, 1.106, 2.276], [1.145, 6.631, 4.28], [9.882, 7.445, 3.475], [9.261, 1.936, 6.69], [2.202, 8.087, 11.073], [2.551, 5.322, 6.136], [6.202, 10.915, 11.396], [6.765, 2.026, 1.088], [3.938, 3.28, 2.159], [9.769, 9.852, 4.906], [2.062, 10.511, 0.867], [4.995, 11.109, 6.018], [8.592, 1.656, 10.877], [5.024, 9.214, 9.185], [2.236, 3.82, 10.682], [9.895, 4.29, 9.034], [2.685, 2.649, 5.135], [0.881, 3.605, 3.251], [7.054, 7.666, 10.786], [8.973, 4.741, 5.988], [7.384, 0.249, 9.166], [9.413, 6.977, 8.375], [6.661, 7.794, 7.592], [7.874, 10.505, 3.002], [7.785, 0.142, 5.284], [10.581, 1.136, 8.963], [4.45, 1.109, 0.058], [2.829, 6.035, 1.516], [4.471, 8.524, 0.977], [9.024, 1.768, 3.251], [11.224, 2.514, 0.534], [3.231, 8.268, 6.343], [9.663, 4.716, 2.711], [0.905, 7.379, 8.32], [6.506, 2.832, 7.052], [4.655, 6.268, 10.779], [4.418, 6.157, 8.168], [4.666, 11.451, 2.685], [6.45, 9.257, 4.881], [0.192, 3.009, 5.856], [0.168, 11.234, 7.261], [11.263, 6.494, 6.4], [7.06, 5.246, 8.765], [0.748, 8.996, 5.832], [5.842, 2.547, 9.782], [1.201, 1.861, 8.019], [9.305, 10.698, 11.613]]}}, "run_times": ["melt and quench on the learned potential PET-MAD-S 1.6 (with VASP's single points, to correct its pressure), 6 runs (96 to 104 atoms): 5,594 to 16,414 s each on 4 vCPUs (AMD EPYC, Intel Xeon).", "r²SCAN+rVV10 relaxation in VASP, 6 runs (96 to 104 atoms): 722 to 2,689 s each on 16 vCPUs (AMD EPYC).", "r²SCAN response to a field in VASP, 4 runs (101 to 104 atoms): 2,859 to 4,791 s each on 16 vCPUs (AMD EPYC, Intel Xeon).", "r²SCAN response to a field in VASP (again, by damped steps, as the Born charges had missed their sum rule) (101 atoms): 3,139 s on 16 vCPUs (AMD EPYC).", "r²SCAN+rVV10 force constants in VASP, 4 runs (101 to 104 atoms): 1,064 to 2,738 s each on 16 vCPUs (AMD EPYC, Intel Xeon).", "r²SCAN+rVV10 elastic constants in VASP, 6 runs (96 to 104 atoms): 2,030 to 4,405 s each on 16 vCPUs (AMD EPYC, Intel Xeon).", "HSE06 levels in VASP, 4 runs (101 to 104 atoms): 314 to 857 s each on 16 vCPUs (AMD EPYC).", "r²SCAN optical spectrum in VASP, 4 runs (101 to 104 atoms): 1,034 to 2,179 s each on 16 vCPUs (AMD EPYC)."]}